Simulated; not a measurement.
{"formula": "Sr4CuFe3O12", "space_group": "Im-3m", "property": "magnetic ground state among collinear orders", "method": {"name": "r²SCAN+U (U = 2.5 eV on Fe)", "program": "dft", "known_error": "On oxides and halides with a U in our tests, it told rightly whether a magnet has a net moment or is an antiferromagnet in 158 of 184, missed measured ordered moments by 0.3 μB on average, and gave an order to 10 of 11 that really have none. Its competing phases and elements may have used any of our builds. Put on one zero, their energies agreed within 0.13 meV per atom in nine of ten, but about one magnetic run in fifty ended in another state."}, "notes": ["The moments are spins alone, and a site's is that within a sphere whose radius is about 0.4 of its atom's shortest bond.", "Moments that are too large can reverse the polarisation's sign, as they do in iron.", "r²SCAN binds monovalent Cu in oxides too weakly against divalent Cu and the metal, by about 0.1 eV for each Cu atom in our test against measurement. So it makes Cu₂O unstable against CuO and Cu, though the real one is stable."], "caution": "Some of these results are doubtful; see the notes after them.", "values": {"magnetic_order": "ferrimagnetic", "kind_of_order_is_decided_in_this_method": true, "net_moment_μB_per_formula_unit": 10.55, "magnetisation_T": 0.54, "site_moments_μB": {"Cu": -0.39, "Fe": 3.26}, "spin_polarisation_at_fermi_level_percent": -30, "list_of_orders": [{"order": "parallel spins on Fe with Cu opposed", "energy_meV_per_magnetic_atom": 0}, {"order": "spins opposed in 1/3 of the Fe–Fe pairs at 3.84 Å and half at 5.43 Å (0.2 μB on Cu)", "energy_meV_per_magnetic_atom": 52}, {"order": "spins opposed in 1/3 of the Fe–Fe pairs at 3.84 Å and 2/3 at 5.43 Å (0.6 μB on Cu)", "energy_meV_per_magnetic_atom": 62}, {"order": "spins opposed in 2/3 of the Fe–Fe pairs at 3.84 Å and 2/3 at 5.43 Å", "energy_meV_per_magnetic_atom": 160}, {"order": "spins opposed in all of the Fe–Fe pairs at 3.84 Å and none at 5.43 Å (0.2 μB on Cu)", "energy_meV_per_magnetic_atom": 266}]}, "structure": {"cell": {"a": 7.676}, "sites": [["Sr", "8c", 0.25, 0.25, 0.25], ["Cu", "2a", 0, 0, 0], ["Fe", "6b", 0, 0.5, 0.5], ["O", "12d", 0.25, 0, 0.5], ["O", "12e", 0.2558, 0, 0]], "relaxed_in": "r²SCAN+U (U = 2.5 eV on Fe)", "starting_structure": "a calculated one from the Alexandria database"}, "ground_state": {"method": "r²SCAN+U", "program": "dft", "energy_above_hull_meV_per_atom": 39}, "notes_on_the_results": {"notes": ["By their coarse meshes of k-points, the list's energies can be several meV off.", "The polarisation is averaged over about 0.1 eV, and is negative since it favours the minority spin.", "The pairs that O bridges at over 140° are Cu–O–Fe at 3.84 Å (180°), all opposed; and Fe–O–Fe at 3.84 Å (180°), all parallel.", "This is the lowest state found from ten collinear starts. The list's distances and energies, per Fe, are from rougher runs with fewer k-points, on the structure relaxed from parallel spins. With the two compared states relaxed and with the full k-points, the best other state whose large spins aren't parallel lies 39 meV per Fe higher. The list leaves out the state without moments, which lies at +2786.", "The electrons with a U may settle in several states, and this is the lowest that a search found in this cell.", "The crystal comes out as a metal with its U, which suits insulators: a U favours moments, and an order of charges or orbitals that would open a gap can be missed."]}}